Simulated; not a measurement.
{"material": "amorphous SiO₂/largely crystalline HfO₂ with an oxide layer of 50% Be and 50% C, at 3.6×10¹⁴ cations/cm²", "family": "thinner and thicker dipole layers between amorphous silica and largely crystalline hafnia", "design": {"dopant": "Be", "codopant": "C", "share": 50, "cations": 4}, "added_cations_1e14_per_cm2": {"Be": 1.81, "C": 1.81}, "method": "Learned potentials made this structure. NEP89 quenched the two films, and PET-MAD relaxed them, and then, with every mass set to 25 u, melted the middle of the stack at 5000 K, held it at 3200 K for 4.5 ps, cooled it to 1400 K in 9 ps and then to 100 K, and relaxed it. r²SCAN at 500 eV (PAW, Γ point, dipole correction) then relaxed it for up to 12 steps, towards 0.12 eV/Å. Atoms tagged 0 stayed where the potentials put them, and those tagged 2 moved as one body. The undoped stacks' and crystalline oxides' values were calculated beforehand in the DFT code, with the same PAW files. A threshold shift is the vacuum step of a blank, which is the same stack with a layer of HfO₂, less this stack's. In trials with C alone, at eight cations a cell, no chain of bonds joined the silica to the hafnia in 12 of 16 cells. The shift of such a cell is that of two separate faces with the oxide between them, and not of a bonded gate stack. About half of the carbon was free CO₂. The blank's layer has as many cations as this one. What HSE06 adds to the blank is taken from a blank with eight. No cell was tested for whether bonds still join the silica to the hafnia.", "check_against_measurements": "At this dose the method failed its check. With La, Al and Y, mean shifts from the blank were 0.165 V off, where predicting no shift gives 0.166, though the three came out in the measured order. From the stack with no layer, which wasn't the check's zero, they were 0.05 V off. The measured values were interpolated or scaled from other doses, and the other elements and quantities are unchecked at this one. No measured shift was compared for Be. No measured shift was compared for C.", "limits": "There is no silicon channel, gate metal or fixed charge, and the layer was put at the interface by hand. The potentials have no explicit long-range electrostatics. PET-MAD's energies favour large dipoles more than r²SCAN's do, so it probably exaggerates differences between layers. The slab's free faces can set its gap. The melt's height is fixed by an assumed volume for each oxide, which the added thickness mostly repeats.", "note": "This is one small glass. Its step scatters from glass to glass by 0.6 to 1.2 V, depending on the layer, so only the mean of many is a prediction. A state's shares are as the DFT code divides it among the atoms, and another division would give other shares.", "zero_of_the_shifts": "The blank only adds HfO₂ to HfO₂, which should shift nothing, yet its vacuum step lies 0.21 ± 0.05 V from that of the stack with no layer, for an unknown cause. So the zero of these shifts is unsure by about that much, and those from the blank were mostly more negative than the measured ones. This layer's mean shift is negative from the blank and positive from the stack with no layer, so the calculation doesn't show which way it moves a threshold.", "threshold_shift_of_all_cells_V": {"mean": -0.078, "standard_error": 0.097, "cells": 120, "mean_from_the_stack_with_no_layer": 0.145}, "r2SCAN": {"vacuum_step_hafnia_less_silica_eV": -2.391, "slab_gap_eV": 3.53, "highest_filled_state_shares": {"Si": 0.01, "O": 0.95, "Hf": 0.03, "Be": 0.0, "C": 0.0}, "lowest_empty_state_shares": {"Si": 0.0, "O": 0.45, "Hf": 0.55, "Be": 0.0, "C": 0.0}, "threshold_shift_V": 0.452, "largest_force_left_eV_per_angstrom": 0.634, "dopants": {"Be": {"effective_coordination_number": 3.88, "oxygen_bond_angstrom": 1.626, "share_of_its_oxygens_on_Si": 0.12, "share_of_its_oxygens_on_Hf": 0.75}, "C": {"effective_coordination_number": 2.44, "oxygen_bond_angstrom": 1.216, "share_of_its_oxygens_on_Si": 0.0, "share_of_its_oxygens_on_Hf": 0.6}}, "Si_O_Si_bridges": 45, "oxygens_on_one_Si": 6, "O_O_bonds": 0}, "structure_from_the_learned_potentials": {"cell_angstrom": [10.5, 10.5, 28.0], "elements": "Si O O Si O O O O O O O O O O Si O O O O Si O Si O Si O O O Si O O Si O Si Si O O O O O Si O O Si Si Si Si Si O O O O O O Si Si O O O Si Si Si Si O O O O O O Si Si O O O O O Hf O O Hf Hf O O O Hf Hf O Hf O Hf O O Hf O O O O O O O O O O Hf Hf O Hf O Hf Hf Hf O O Hf O O O O O O O O Hf O O O O O O Hf O O Hf O Hf Hf O Hf O Hf Hf Hf O O O Be O O O O O C C Be O", "tags": "0110000011001011011111110101001001100110111010111110011011000011000001101222211212122212221112222212212111211111211122111211212112221111222121221111111111", "positions_angstrom": [[5.218, 5.362, 8.086], [1.488, 6.317, 11.817], [8.448, 3.874, 9.452], [4.324, 3.213, 6.197], [1.137, 1.319, 6.012], [6.629, 0.207, 6.215], [0.399, 10.289, 8.167], [4.559, 6.758, 7.527], [0.59, 4.359, 9.601], [3.164, 1.772, 12.631], [2.836, 3.386, 5.555], [2.194, 7.564, 6.742], [0.915, 8.157, 9.973], [7.838, 1.337, 8.332], [1.065, 2.844, 9.343], [9.642, 6.235, 10.227], [4.456, 1.588, 6.325], [9.189, 9.402, 10.003], [5.237, 8.674, 13.182], [10.15, 0.821, 13.79], [5.412, 5.424, 9.649], [4.396, 9.825, 9.53], [3.459, 0.233, 10.462], [6.345, 2.601, 11.674], [0.028, 6.51, 5.594], [9.838, 0.001, 12.409], [10.154, 7.907, 7.748], [0.301, 7.081, 11.044], [5.563, 3.87, 5.32], [4.366, 4.037, 7.619], [2.17, 2.618, 13.604], [4.326, 9.26, 6.374], [7.028, 4.199, 6.022], [9.637, 4.962, 9.225], [9.911, 7.933, 12.113], [3.38, 8.829, 8.739], [7.637, 2.713, 6.231], [5.434, 9.045, 10.493], [2.253, 2.503, 10.352], [1.472, 2.885, 6.291], [4.038, 5.482, 11.821], [7.554, 9.167, 12.062], [6.121, 8.448, 11.837], [0.607, 7.782, 6.424], [2.692, 5.649, 12.711], [0.201, 0.11, 6.545], [9.109, 9.286, 11.653], [6.431, 4.234, 11.772], [0.195, 10.395, 15.012], [5.382, 7.992, 16.778], [4.976, 2.306, 10.829], [1.792, 2.91, 7.883], [9.182, 0.542, 6.234], [5.55, 5.489, 11.251], [8.526, 2.237, 9.537], [9.522, 5.233, 7.644], [7.628, 1.947, 10.871], [0.66, 2.03, 13.407], [10.381, 8.952, 8.98], [7.81, 1.194, 6.73], [5.103, 0.162, 6.767], [3.623, 8.076, 7.313], [10.166, 1.972, 9.538], [6.284, 2.019, 13.177], [5.194, 0.178, 8.374], [0.514, 9.245, 5.71], [6.644, 5.122, 7.317], [0.252, 3.848, 5.818], [9.777, 5.136, 6.056], [3.475, 1.724, 11.067], [2.166, 4.199, 13.17], [8.309, 4.967, 5.335], [0.571, 2.024, 16.802], [5.417, 8.511, 20.855], [5.418, 5.792, 20.67], [1.92, 7.046, 22.252], [1.919, 5.793, 20.67], [2.711, 2.423, 15.063], [7.645, 1.495, 19.068], [5.415, 1.791, 22.244], [8.925, 1.422, 17.661], [3.665, 0.498, 22.608], [6.009, 6.295, 14.618], [7.166, 9.629, 21.141], [0.167, 4.384, 21.158], [1.914, 3.266, 20.862], [4.796, 3.466, 17.631], [7.164, 2.938, 22.678], [8.914, 1.791, 22.246], [8.917, 3.269, 20.865], [8.253, 3.594, 15.741], [1.874, 4.754, 18.124], [5.548, 5.382, 17.382], [7.166, 8.193, 22.674], [1.91, 0.542, 20.657], [8.921, 5.797, 20.676], [8.914, 0.544, 20.657], [1.919, 8.513, 20.854], [0.421, 9.677, 18.904], [0.165, 2.938, 22.679], [5.415, 0.54, 20.656], [3.45, 9.411, 15.479], [3.667, 4.381, 21.151], [1.708, 8.105, 18.629], [2.774, 6.545, 17.794], [4.858, 6.918, 18.589], [3.668, 8.194, 22.673], [7.025, 9.172, 17.174], [7.019, 1.892, 14.991], [9.727, 3.471, 17.143], [6.953, 7.349, 18.767], [9.726, 5.542, 13.773], [5.418, 7.045, 22.253], [1.648, 8.832, 16.683], [3.653, 8.575, 19.052], [6.642, 0.204, 16.03], [7.164, 0.496, 22.613], [3.67, 5.749, 22.625], [5.981, 2.136, 18.368], [2.85, 3.06, 17.495], [3.848, 4.675, 19.084], [3.668, 9.629, 21.137], [10.385, 7.05, 18.136], [3.095, 6.621, 13.967], [7.168, 5.75, 22.631], [0.112, 4.26, 19.014], [8.918, 8.516, 20.863], [8.999, 8.963, 16.808], [8.564, 6.19, 18.674], [5.417, 3.265, 20.859], [0.175, 5.75, 22.634], [1.914, 1.791, 22.245], [6.327, 6.854, 11.622], [4.584, 7.68, 14.719], [6.874, 5.145, 15.899], [0.676, 4.651, 16.547], [0.169, 9.631, 21.139], [0.162, 0.496, 22.614], [8.92, 7.048, 22.259], [0.041, 0.062, 16.997], [7.167, 4.383, 21.156], [2.333, 0.372, 16.796], [3.665, 2.939, 22.674], [0.172, 8.194, 22.672], [9.614, 7.494, 16.712], [8.428, 6.339, 16.611], [7.955, 4.283, 18.554], [5.72, 3.374, 15.814], [10.475, 7.22, 15.184], [8.76, 1.413, 14.324], [10.109, 6.37, 14.463], [2.555, 9.724, 16.27], [2.147, 2.107, 16.407], [7.176, 10.073, 18.954]]}, "structure_after_r2SCAN": {"cell_angstrom": [10.5, 10.5, 28.0], "elements": "Si O O Si O O O O O O O O O O Si O O O O Si O Si O Si O O O Si O O Si O Si Si O O O O O Si O O Si Si Si Si Si O O O O O O Si Si O O O Si Si Si Si O O O O O O Si Si O O O O O Hf O O Hf Hf O O O Hf Hf O Hf O Hf O O Hf O O O O O O O O O O Hf Hf O Hf O Hf Hf Hf O O Hf O O O O O O O O Hf O O O O O O Hf O O Hf O Hf Hf O Hf O Hf Hf Hf O O O Be O O O O O C C Be O", "tags": "0110000011001011011111110101001001100110111010111110011011000011000001101222211212122212221112222212212111211111211122111211212112221111222121221111111111", "positions_angstrom": [[5.218, 5.362, 8.086], [1.389, 6.205, 11.667], [8.428, 3.883, 9.447], [4.324, 3.213, 6.197], [1.137, 1.319, 6.012], [6.629, 0.207, 6.215], [0.399, 10.289, 8.167], [4.559, 6.758, 7.527], [0.565, 4.346, 9.608], [3.115, 1.739, 12.682], [2.836, 3.386, 5.555], [2.194, 7.564, 6.742], [0.913, 8.18, 9.976], [7.838, 1.337, 8.332], [1.042, 2.833, 9.332], [9.585, 6.26, 10.179], [4.456, 1.588, 6.325], [9.13, 9.352, 9.949], [5.076, 8.694, 13.032], [10.045, 0.757, 13.68], [5.385, 5.381, 9.656], [4.407, 9.813, 9.519], [3.497, 0.174, 10.533], [6.273, 2.566, 11.584], [0.028, 6.51, 5.594], [9.694, 0.097, 12.235], [10.154, 7.907, 7.748], [0.245, 7.089, 10.991], [5.563, 3.87, 5.32], [4.366, 4.037, 7.619], [2.108, 2.597, 13.63], [4.326, 9.26, 6.374], [7.028, 4.199, 6.022], [9.62, 4.962, 9.215], [9.901, 7.967, 12.078], [3.38, 8.829, 8.739], [7.637, 2.713, 6.231], [5.488, 8.99, 10.389], [2.179, 2.416, 10.376], [1.472, 2.885, 6.291], [3.955, 5.454, 11.805], [7.508, 9.097, 12.067], [6.068, 8.407, 11.781], [0.607, 7.782, 6.424], [2.554, 5.582, 12.607], [0.201, 0.11, 6.545], [9.035, 9.273, 11.59], [6.341, 4.185, 11.813], [0.126, 10.169, 14.725], [4.839, 7.893, 16.477], [4.872, 2.336, 10.785], [1.792, 2.91, 7.883], [9.182, 0.542, 6.234], [5.481, 5.451, 11.259], [8.51, 2.251, 9.511], [9.522, 5.233, 7.644], [7.575, 1.956, 10.813], [0.603, 1.978, 13.476], [10.381, 8.952, 8.98], [7.81, 1.194, 6.73], [5.103, 0.162, 6.767], [3.623, 8.076, 7.313], [10.139, 1.971, 9.515], [6.221, 1.807, 13.002], [5.194, 0.178, 8.374], [0.514, 9.245, 5.71], [6.644, 5.122, 7.317], [0.252, 3.848, 5.818], [9.777, 5.136, 6.056], [3.42, 1.679, 11.096], [2.078, 4.134, 13.117], [8.309, 4.967, 5.335], [0.072, 1.914, 16.454], [4.762, 8.535, 20.476], [4.763, 5.816, 20.291], [1.265, 7.07, 21.873], [1.264, 5.817, 20.291], [2.622, 2.542, 15.17], [6.942, 1.384, 18.595], [4.76, 1.815, 21.864], [8.3, 1.442, 17.256], [3.01, 0.522, 22.229], [5.561, 6.21, 14.345], [6.511, 9.653, 20.761], [-0.488, 4.408, 20.779], [1.259, 3.29, 20.482], [4.084, 3.34, 16.987], [6.509, 2.962, 22.299], [8.259, 1.815, 21.867], [8.262, 3.293, 20.486], [7.916, 3.627, 15.206], [1.273, 4.733, 17.877], [4.871, 5.22, 16.912], [6.511, 8.217, 22.295], [1.255, 0.566, 20.278], [8.266, 5.821, 20.297], [8.259, 0.568, 20.278], [1.264, 8.537, 20.475], [-0.182, 9.656, 18.531], [-0.49, 2.962, 22.3], [4.76, 0.564, 20.277], [3.043, 9.453, 15.189], [3.012, 4.405, 20.771], [1.155, 8.072, 18.278], [2.173, 6.484, 17.436], [4.228, 6.712, 18.222], [3.013, 8.218, 22.294], [6.549, 8.943, 16.855], [6.81, 1.747, 14.827], [9.224, 3.394, 16.711], [6.402, 7.176, 18.43], [9.717, 5.398, 13.506], [4.763, 7.069, 21.874], [1.274, 8.841, 16.418], [3.074, 8.435, 18.743], [6.22, 0.072, 15.826], [6.509, 0.52, 22.234], [3.015, 5.774, 22.246], [5.33, 2.222, 17.977], [2.155, 2.937, 17.513], [3.279, 4.7, 18.705], [3.013, 9.653, 20.757], [9.863, 7.031, 17.72], [2.749, 6.604, 13.852], [6.513, 5.774, 22.251], [-0.58, 4.336, 18.663], [8.263, 8.54, 20.483], [8.545, 8.994, 16.414], [8.097, 6.123, 18.238], [4.762, 3.289, 20.48], [-0.48, 5.774, 22.254], [1.259, 1.815, 21.866], [6.272, 6.808, 11.623], [4.24, 7.692, 14.482], [6.425, 5.038, 15.603], [0.202, 4.574, 16.218], [-0.486, 9.655, 20.759], [-0.493, 0.52, 22.234], [8.265, 7.072, 21.88], [-0.478, -0.02, 16.619], [6.512, 4.407, 20.776], [2.003, 0.364, 16.622], [3.01, 2.963, 22.295], [-0.483, 8.218, 22.293], [9.1, 7.512, 16.303], [7.805, 6.55, 16.203], [7.46, 4.317, 17.751], [5.415, 3.2, 15.428], [10.09, 7.176, 14.938], [8.677, 1.21, 14.426], [9.916, 6.265, 14.218], [2.178, 9.744, 16.023], [1.666, 2.002, 16.335], [6.553, 9.962, 18.581]]}, "run_times": ["melt and quench of 2 cells with the learned potential PET-MAD, 64 runs (154 atoms): 2,190 to 4,213 s each on 4 vCPUs (AMD EPYC, Intel Xeon).", "r²SCAN relaxation, 121 runs (154 atoms): 111 to 4,008 s each on 16 vCPUs (AMD EPYC, Intel Xeon).", "HSE06 single point, 4 runs (154 atoms): 328 to 388 s each on 16 vCPUs (AMD EPYC)."]}